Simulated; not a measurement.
{"title": "Diffusion of Al through HfB₂, by Hf vacancies", "series": ["Al in conducting borides, oxides and phosphides, on a metal's site", "Guests in HfB₂, on the Hf site"], "method": "Plane-wave PAW DFT in our DFT code, in a neutral periodic cell of the ideal crystal, of fixed size, at 0 K, with no zero-point energy or spin–orbit coupling. The learned potential PET-OMat-S 1.0 proposed starting structures, and gives none of the values. r²SCAN relaxed them with quicker settings: a 2×2×2 k-mesh, a smearing of 0.2 eV, coarser grids, larger cores for a host's late metals, and plane waves that fade out around 390 eV. r²SCAN's energies are single points at those structures, on a 5×5×5 mesh (interpolated from a coarser one) with that cutoff at 390 eV and a search for lower electronic and magnetic states, and are extrapolated from a smearing of 0.1 eV to none. PBEsol, RPBE and optB86b-vdW gave single points on the coarse mesh, with spin only where r²SCAN has moments and with those structures stretched to each one's own lattice, and take r²SCAN's correction for the mesh. HSE06 did likewise at r²SCAN's lattice, for r²SCAN's lowest form and highest saddle alone, though a hybrid on so coarse a mesh is unreliable in a conductor.", "search": "The potential found 26 forms and tried 176 paths between them. r²SCAN then made 25 relaxations, screened the saddles that could matter by single points, and made 14 climbing-image elastic bands, from bent starts. No saddle's vibrations were calculated. The search allows one vacancy, within 5.7 Å of the guest, and at most one host atom on a wrong site, so it leaves out clusters of vacancies. This is diffusion through the perfect lattice, while in a real film grain boundaries are often much faster.", "definitions": "The migration barrier is the highest saddle of the lowest path found on which the guest can travel without end, over the defect's lowest form. The pair has to travel as a whole, so the vacancy must also get round the guest, or leave it and come back. A binding energy is positive where the two attract. The activation energies are the highest saddle over the lone guest on its site, with and without the cost of making the vacancy, and hold at low temperature while few guests are paired. But where a vacancy costs less than the binding energy, most guests on these sites are paired in equilibrium, so the one with equilibrium vacancies counts from the pair, and equals the migration barrier. Clusters aren't allowed for. A guest that prefers another sort of site has to pay that difference too. A removed host atom goes to a reservoir at either of two limits. Each is where the host meets that pure element (hexagonal close-packed Hf; α-rhombohedral B) or, if that comes first, where the other element's vacancies cost nothing. Each method has its own limits, which are named as in r²SCAN. These are outer bounds, which ignore antisites, the host's other compounds and any that the guest would form. A relaxation volume is by how much the defect would swell the crystal at a fixed shape (which the bulk modulus also assumes), and directions are on the conventional cell's three axes.", "known_errors": "Against measurements, the main method's activation energies with equilibrium vacancies, taken at a pure element's chemical potential or midway between the two and not at these records' narrower limits, were 51% off on average (2.25 eV, and at worst 101% too high, for Mo in MoSi₂) for 10 cases in TiC, ZrC, NbC, NiAl, MoSi₂, TiSi₂, CoSi₂ and TiN, and 9 were too high. That misses our mark for the values. The other functionals erred alike. The cell's size and the search's limits explain a part. The rest, which wasn't tested, is probably that real samples are off stoichiometry, and diffuse by clusters of defects or along boundaries. So diffusion in a real film may be many decades faster. The barrier wasn't checked apart from the other terms. In tests, a final mesh 1.6 times as dense moved 9 barriers by 0.01 eV on average (0.4% of their size, and 0.03 eV at most), and 21 vacancies' formation energies by 0.03 eV on average (1.4% of their size, and 0.13 eV at most). Cells of twice the size moved 14 barriers by 0.09 eV on average (3.0% of their size, and 0.39 eV at most), and 12 vacancies' formation energies by 0.07 eV on average (2.3% of their size, and 0.29 eV at most). VASP in our DFT code's place moved 7 barriers by 0.01 eV on average (0.3% of their size, and 0.02 eV at most), and 4 vacancies' formation energies by 0.01 eV on average (0.3% of their size, and 0.02 eV at most). The search can miss a lower path or form. Of 53 routes that a test searched again, twice as hard and with other potentials, 4 ended with a saddle or a resting form over 0.1 eV lower, and 2 with one that much higher, by up to 23% of the barrier. Binding energies are less sure in proportion. The denser mesh moved 7 of them by 0.03 eV on average (9% of their size, and 0.06 eV at most), and the larger cells moved 10 by 0.04 eV (10%, and 0.14 eV at most).", "doubts": ["Some of these results are doubtful; see the notes after them."], "host": {"name": "HfB₂", "structure": "AlB₂ type", "space_group": "P6/mmm (191)", "r²SCAN lattice constants, Å": [3.137, 3.137, 3.479], "r²SCAN bulk modulus, GPa": 258, "supercell": "192 sites, at least 12.55 Å from their images", "formation energy, eV per atom": {"r²SCAN": -1.07, "PBEsol": -1.08, "RPBE": -0.98, "optB86b-vdW": -1.04}, "r²SCAN mean Bader charges, e": {"Hf": 1.7, "B": -0.85}, "r²SCAN chemical potentials, in eV from the pure elements'": {"Hf-rich": {"Hf": 0.0, "B": -1.6}, "B-rich": {"Hf": -3.21, "B": 0.0}}}, "values": {"migration barrier, eV": {"r²SCAN": 5.38, "PBEsol": 5.57, "RPBE": 5.13, "optB86b-vdW": 5.32, "HSE06": 5.58}, "vacancy's formation energy, eV": {"against pure Hf": {"r²SCAN": 4.62, "PBEsol": 5.1, "RPBE": 4.33, "optB86b-vdW": 4.76}, "Hf-rich": {"r²SCAN": 4.62, "PBEsol": 5.1, "RPBE": 4.33, "optB86b-vdW": 4.76}, "B-rich": {"r²SCAN": 1.41, "PBEsol": 1.86, "RPBE": 1.39, "optB86b-vdW": 1.63}}, "activation energy with equilibrium vacancies, eV": {"Hf-rich": {"r²SCAN": 10.02, "PBEsol": 10.69, "RPBE": 9.47, "optB86b-vdW": 10.08}, "B-rich": {"r²SCAN": 6.81, "PBEsol": 7.46, "RPBE": 6.54, "optB86b-vdW": 6.96}}, "binding energy of the lowest pair, eV": {"r²SCAN": -0.02, "PBEsol": -0.02, "RPBE": -0.01, "optB86b-vdW": -0.01}, "activation energy at a fixed concentration of vacancies, eV": {"r²SCAN": 5.4, "PBEsol": 5.59, "RPBE": 5.14, "optB86b-vdW": 5.33}, "r²SCAN binding energy of a pair 5.43 Å apart, partly with the quicker settings, eV": -0.14, "the path's highest hop that moves the guest": {"in which": "the guest moves 2.66 Å", "its top over the lowest pair, eV": {"r²SCAN": 1.05, "PBEsol": 1.23, "RPBE": 1.01, "optB86b-vdW": 1.03}}, "directions": "That barrier is for travel within the (0 0 1) plane or any equivalent. A vacancy that goes further than 5.7 Å from the guest wasn't tried, and might open more directions at that barrier.", "migration barrier in all three dimensions (an upper bound), eV": {"r²SCAN": 8.99, "PBEsol": 9.08, "RPBE": 8.48, "optB86b-vdW": 8.84}, "agreement": "r²SCAN, PBEsol, RPBE and optB86b-vdW put the migration barrier from 5.13 to 5.57 eV, a spread of 8% of r²SCAN's value."}, "rates": {"about": "Each is log₁₀ of a rate in s⁻¹, as ν exp(−E/kT) with that functional's energy. ν is 3.9 THz, the frequency in a sine-shaped well of the limiting hop's r²SCAN height, length and mass. That leaves out the entropy and the number of equivalent hops, which can add two or more decades, and an error of 0.1 eV is 0.75 decades at 400 °C.", "one pair's passages over the highest saddle": {"100 °C": {"r²SCAN": -60.1, "PBEsol": -62.6, "RPBE": -56.7, "optB86b-vdW": -59.3}, "400 °C": {"r²SCAN": -27.7, "PBEsol": -29.1, "RPBE": -25.8, "optB86b-vdW": -27.3}, "800 °C": {"r²SCAN": -12.7, "PBEsol": -13.6, "RPBE": -11.5, "optB86b-vdW": -12.4}}}, "the lowest form, in r²SCAN": {"form": "The guest is on a site of Hf, 0.15 Å from its centre. Empty site: Hf (3.3 Å from the guest).", "guest's nearest atoms' distances, Å": {"B": [2.39, 2.39, 2.39, 2.39, 2.39, 2.39, 2.58, 2.58, 2.58, 2.59, 2.59, 2.59]}, "guest's Bader charge, e": 2.35, "guest's Bader volume, Å³": 4.5, "guest's moment, μB": 0.0, "relaxation volume, Å³": -6.7, "atoms around the guest (x y z from it, Å)": "B -1.54 -0.89 -1.60; B 1.54 0.89 -1.60; B -1.54 0.89 -1.60; B 0.00 1.78 -1.60; B 0.00 -1.78 -1.60; B 1.54 -0.89 -1.60; B -1.55 0.89 1.87; B 0.00 1.79 1.87; B 0.00 -1.79 1.87; B 1.55 -0.89 1.87; B -1.55 -0.89 1.87; B 1.55 0.89 1.87; Hf -3.11 0.00 0.15; Hf -1.56 -2.70 0.15; Hf 1.56 2.70 0.15; Hf 3.11 0.00 0.15; Hf -1.56 2.70 0.15; Hf 1.56 -2.70 0.15"}, "the highest saddle, in r²SCAN": {"on a hop in which": "an atom of Hf moves 3.06 Å", "that atom's nearest atoms' distances, Å": {"B": [2.14, 2.15, 2.36, 2.36, 2.63, 2.63, 2.63, 2.64], "Al": [2.64]}, "guest's nearest atoms' distances, Å": {"B": [2.26, 2.26, 2.38, 2.38, 2.39, 2.39, 2.67, 2.67, 2.68, 2.68], "Hf": [2.64, 2.8, 2.8]}, "guest's Bader charge, e": 2.05, "guest's Bader volume, Å³": 5.4, "guest's moment, μB": 0.0, "relaxation volume, Å³": 0.6, "atoms around the guest (x y z from it, Å)": "B 1.22 0.70 1.77; B 1.22 0.70 -1.77; B -0.35 1.57 1.76; B 1.19 -1.09 1.76; B -0.35 1.57 -1.76; B 1.19 -1.09 -1.76; Hf -2.29 -1.32 0.00; B -1.93 0.61 1.75; B -0.43 -1.98 1.75; B -1.93 0.61 -1.75; B -0.43 -1.98 -1.75; Hf 1.22 2.52 0.00; Hf 2.79 -0.20 0.00; Hf -1.92 2.38 0.00; Hf 1.10 -2.85 0.00; B -1.94 -1.12 2.10; B -1.94 -1.12 -2.11"}, "path": {"about": "Energies here are r²SCAN's with the quicker settings, over form A, which is the lowest with the final ones. These hops can be repeated without end, and each round advances the guest by 1.57 Å along [0 1 0] on average.", "forms": {"A": {"energy, eV": 0.0, "form": "The guest is on a site of Hf, 0.15 Å from its centre. Empty site: Hf (3.3 Å from the guest)."}, "B": {"energy, eV": 0.05, "form": "The guest is on a site of Hf, 0.24 Å from its centre. Empty site: Hf (2.9 Å from the guest)."}}, "hops": [{"from": "B", "to": "B", "in which": "an atom of Hf moves 3.06 Å", "top, eV": 5.37}, {"from": "B", "to": "B", "in which": "the guest moves 2.66 Å", "top, eV": 1.02}]}, "notes_on_the_results": {"doubts": ["A host atom's hop limits the path, and atoms can take wrong sites well under its top. Cycles with two host atoms on wrong sites weren't tried, so the barrier is an upper bound.", "The search stopped with hops still untried that might give a lower path."]}, "run_times": ["r²SCAN relaxation of the perfect supercell, in our DFT code (192 atoms): 156 s on 16 vCPUs (AMD EPYC).", "r²SCAN single points at the full cutoff, on the fine mesh with a search for lower electronic states, and on the coarse mesh, in our DFT code, 8 runs (191 to 192 atoms): 618 to 3,385 s each on 32 vCPUs (AMD EPYC, AMD EPYC 9755, Intel Xeon).", "single points in PBEsol, RPBE, optB86b-vdW, in our DFT code, 4 runs (191 to 192 atoms): 311 to 2,686 s each on 8 vCPUs (AMD EPYC, Intel Xeon).", "relaxations of a reference crystal or molecule in each functional, in our DFT code, 8 runs (1 to 36 atoms): 5 to 49 s each on 8 vCPUs (AMD EPYC, Intel Xeon).", "a search for forms and paths with the learned potential PET-OMat-S 1.0, which only proposes structures (191 atoms): 5,118 s on 8 vCPUs (AMD EPYC).", "a stretch of the search for the lowest path, which is many r²SCAN relaxations and elastic bands, in our DFT code, 9 runs (191 atoms): 9 to 5,760 s each on 16 vCPUs (AMD EPYC, Intel Xeon).", "single points in HSE06, in our DFT code (191 atoms): 81 s on one H100.", "a search for single sites' forms with the learned potential PET-OMat-S 1.0, which only proposes structures, 2 runs (191 to 192 atoms): 205 to 1,089 s each on 4 vCPUs (AMD EPYC).", "r²SCAN relaxations of one site, in our DFT code, 2 runs (191 to 192 atoms): 166 to 213 s each on 8 vCPUs (AMD EPYC)."]}